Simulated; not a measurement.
{"formula": "CoP", "space_group": "Pnma", "property": "relaxed structure and ground state", "method": {"name": "vdW-DF-cx", "program": "VASP 6.6.1", "in_general": "The crystal is relaxed with density functional theory in VASP, a plane-wave PAW code, using vdW-DF-cx, a nonlocal van der Waals functional, with spin. DFT starts from a learned potential's guess (PET-MAD or PET-OMat) where that lies near the starting structure, and from the starting structure too where the guess goes far. A few collinear magnetic orders are tried wherever a moment survives, and the relaxation keeps the starting symmetry unless such an order lowers it. All this is at 0 K, for perfectly ordered crystals, without zero-point energy, spin–orbit coupling or a Hubbard U. VASP gives the energies, forces and stresses, and our own optimiser moves the atoms and the cell, with the stress corrected for the finite cutoff."}, "values": {"volume_Å3_per_atom": 11.2, "density_g_per_cm3": 6.66, "formation_energy_eV_per_atom": -0.661, "band_gap_eV": 0.0, "magnetic_order": "none"}, "structure": {"cell": {"a": 5.03, "b": 3.245, "c": 5.491}, "sites": [["Co", "4c", 0.0012, 0.25, 0.1957], ["P", "4c", 0.1912, 0.25, 0.5829]], "relaxed_in": "vdW-DF-cx", "starting_structure": "a measured one from the Crystallography Open Database", "before_relaxation": {"space_group": "Pnma", "cell": {"a": 5.076, "b": 3.281, "c": 5.599}, "sites": [["Co", "4c", 0.005, 0.25, 0.2], ["P", "4c", 0.19, 0.25, 0.57]]}}, "measured": ["Measured at an unlisted temperature: a = 5.076 Å, b = 3.281 Å and c = 5.599 Å (Wyckoff, Crystal Structures, volume 1, 1963; COD 9008928). The relaxed volume is 3.9% smaller. In the measured cell, the relaxed fractional coordinates put every atom within 0.08 Å of its measured place."], "notes_on_the_results": {"notes": ["Relaxed CoP: space group Pnma, 8 atoms in the primitive cell, 11.20 Å³ per atom, 6.66 g/cm³", "Neighbours: Co has 6 P (1 at 2.18, 2 at 2.25 and 3 at 2.33 Å) and 4 Co (2 at 2.58 and 2 at 2.69 Å) [CoP₆ octahedron, angles 72 to 107°]. P has 6 Co (1 at 2.18, 2 at 2.25 and 3 at 2.33 Å).", "Formation energy: −0.661 eV per atom, from ferromagnetic hcp Co (space group P6_3/mmc) and black P (space group Cmce; measured enthalpies usually start from red P or else from white P, which lies higher).", "Magnetism: no moments. No lower state came from starting with parallel or opposed spins.", "Band gap (vdW-DF-cx): none, so it is a metal. The density of states at the Fermi level, averaged over about 0.1 eV, is 0.50 per eV per atom."]}, "run_times": {"this_calculation": ["VASP, vdW-DF-cx single point, 9 runs (8 atoms): from 29 s (54 k-points, spin-polarised, light settings) to 1.8 min (240 k-points, spin-polarised, light settings) on 16 vCPUs, summing to 11 min.", "VASP, vdW-DF-cx single point, 2 runs (16 atoms, 120 k-points, spin-polarised, light settings): 2.1 to 2.2 min each on 32 vCPUs (AMD EPYC).", "The learned potential PET-OMat, finite-difference Hessian to precondition DFT's relaxation, 2 runs (8 atoms): 10 to 15 s each on 4 vCPUs (Intel Xeon).", "VASP, vdW-DF-cx relaxation, 2 runs (8 atoms): 2.9 min (224 k-points, 4 steps) and 3.6 min (480 k-points, 3 steps) on 16 vCPUs (AMD EPYC).", "VASP, vdW-DF-cx single point with band energies (8 atoms, 480 k-points, bands at 238 k-points): 3.0 min on 16 vCPUs (AMD EPYC).", "Together these used 7.8 vCPU-hours."]}}